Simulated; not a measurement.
{"formula": "Sr2Pd4AgGe3", "space_group": "P-4m2", "property": "relaxed structure and formation energy", "method": {"name": "r²SCAN", "program": "dft", "known_error": "On alloys and other crystals with few anions or none in our tests, it missed measured formation enthalpies by 0.05 eV per atom and volumes by 1.5% on average. Its competing phases and elements may have used any of our builds. Put on one zero, their energies agreed within 0.13 meV per atom in nine of ten, but about one magnetic run in fifty ended in another state."}, "notes": ["A learned potential took the relaxation's first steps, and DFT finished it. No distortion of lower symmetry was looked for, except any that an order of spins or orbitals brings, so the crystal may be unstable against one.", "The hull is built from a list of measured and predicted phases of these elements, in the same method. Most of those were relaxed by a learned potential and then loosely by DFT, which in a few left the potential's cell as it was.", "In our tests the cohesive energies of 22 transition metals missed by 0.4 eV per atom on average, and a compound carries its elements' errors in proportion.", "The states at the Fermi level are averaged over about 0.1 eV.", "A label such as Pd1 counts that element's sites, in the structure's order.", "The formation energy is relative to fcc Sr (ferromagnetic in r²SCAN, unlike the real metal; the moments lower that metal by about 8 meV per Sr atom), fcc Pd (ferromagnetic in r²SCAN, unlike the real metal; the moments lower that metal by about 10 meV per Pd atom), fcc Ag and diamond Ge.", "Our list of phases has no other structure of this formula, so none was compared."], "values": {"formation_energy_eV_per_atom": -0.637, "energy_above_hull_meV_per_atom": 24, "cohesive_energy_eV_per_atom": 4.09, "band_gap_eV": 0.0, "states_at_fermi_level_per_eV_per_atom": 0.45, "unenhanced_sommerfeld_coefficient_mJ_per_K2_per_mol_of_atoms": 1.06, "density_g_per_cm3": 7.64, "volume_Å3_per_atom": 20.14, "magnetic_order": "none", "dimensions_of_bonding": 3, "is_polar": false, "nearest_neighbours_Å": {"Pd–Ge": 2.46, "Pd–Ag": 2.66, "Sr–Pd": 3.31}, "neighbours": {"Sr": "8 Pd (4 at 3.31 and 4 at 3.41 Å), 2 Ag at 3.38 Å and 6 Ge (2 at 3.38 and 4 at 3.41 Å) [1 more Ge at 3.82 Å]", "Pd1 and Pd2": "4 Ge at 2.52 Å, 4 Pd at 3.12 Å and 4 Sr at 3.41 Å", "Pd3": "3 Ge (1 at 2.46 and 2 at 2.66 Å), 2 Ag at 2.66 Å and 4 Sr at 3.31 Å", "Ag": "4 Pd at 2.66 Å, 4 Ge at 3.12 Å and 4 Sr at 3.38 Å [distorted cuboctahedron]", "Ge1": "4 Pd at 2.66 Å, 4 Ag at 3.12 Å and 4 Sr at 3.38 Å [distorted cuboctahedron]", "Ge2": "5 Pd (1 at 2.46 and 4 at 2.52 Å) and 4 Sr at 3.41 Å [1 more Sr at 3.82 Å]"}, "shortest_distances_of_other_pairs_Å": {"Ge–Ge": 3.97}, "lowest_mixture_of_other_formulas": [{"formula": "SrPd2Ge2", "space_group": "I4/mmm", "share_of_atoms": 0.375, "formation_energy_eV_per_atom": -0.731, "structure_is_from": "the Materials Project"}, {"formula": "Sr3Pd4Ge4", "space_group": "Immm", "share_of_atoms": 0.275, "formation_energy_eV_per_atom": -0.773, "structure_is_from": "OQMD"}, {"formula": "SrPd3Ge", "space_group": "I4_1md", "share_of_atoms": 0.25, "formation_energy_eV_per_atom": -0.696, "structure_is_by_analogy": true}, {"formula": "Ag", "share_of_atoms": 0.1}], "energy_above_that_mixture_meV_per_atom": 24}, "structure": {"cell": {"a": 4.419, "c": 10.317}, "sites": [["Sr", "2g", 0, 0.5, 0.2521], ["Pd", "1a", 0, 0, 0], ["Pd", "1b", 0.5, 0.5, 0], ["Pd", "2g", 0, 0.5, 0.6429], ["Ag", "1c", 0.5, 0.5, 0.5], ["Ge", "1d", 0, 0, 0.5], ["Ge", "2g", 0, 0.5, 0.8815]], "relaxed_in": "r²SCAN", "before_relaxation": {"source": "a calculated one from the Alexandria database", "space_group": "P-4m2", "cell": {"a": 4.474, "c": 10.339}, "sites": [["Sr", "2g", 0, 0.5, 0.2517], ["Pd", "1a", 0, 0, 0], ["Pd", "1b", 0.5, 0.5, 0], ["Pd", "2g", 0, 0.5, 0.644], ["Ag", "1c", 0.5, 0.5, 0.5], ["Ge", "1d", 0, 0, 0.5], ["Ge", "2g", 0, 0.5, 0.8833]]}}, "notes_on_the_results": {"notes": ["No lower state came from starting with parallel or opposed spins."]}, "run_times": {"relaxation_and_ground_state": ["The learned potential PET-MAD, first guess at the structure, which DFT may not use (10 atoms): 9 s on 4 vCPUs (AMD EPYC).", "r²SCAN single point, 11 runs (10 atoms): from 13 s (192 k-points, light settings) to 42 s (192 k-points, spin-polarised, light settings) on 4 vCPUs (AMD EPYC), summing to 4.2 min.", "r²SCAN single point, 2 runs (20 atoms, spin-polarised, light settings): 19 s (98 k-points) and 44 s (96 k-points) on 16 vCPUs (AMD EPYC).", "r²SCAN relaxation, 2 runs (10 atoms): 14 s (196 k-points, 6 steps) and 23 s (432 k-points, 5 steps) on 16 vCPUs (AMD EPYC).", "r²SCAN single point with band energies (10 atoms, 256 k-points, bands at 115 k-points): 18 s on 16 vCPUs (AMD EPYC).", "Together these used 49 vCPU-minutes."]}}